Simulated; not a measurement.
{"formula": "Ag2MnF6", "space_group": "P4_2/mnm", "property": "magnetic ordering temperature, exchange couplings and magnons", "method": {"name": "r²SCAN+U (U = 1.7 eV on Mn) fit to collinear orders' energies, with a classical Monte Carlo", "program": "The DFT code and UppASD 6.0.2", "known_error": "On oxides and fluorides with a U it was mostly too low, and came within a quarter of the measured ordering temperature for 7 of 9 in our first test but only 1 of 11 in a second, where it gave 0.1 to 2 times the measured one, and it was far too high for a ferromagnetic iodide."}, "notes": ["The couplings are from the energies of collinear orders, with the relaxed crystal held. 10 runs were made, in cells of up to 36 atoms. The k-meshes have 24 to 75 points.", "The Curie–Weiss temperature is much rougher than an ordering temperature, and can have the wrong sign where couplings compete.", "A coupling's neighbours are the number of such pairs that an atom of its first site has, on average.", "With the same couplings, quantum spins S would have mean-field and Curie–Weiss temperatures (S + 1)/S times as large as these classical ones.", "With a U the couplings and magnons may still be too strong. Classical spins order too low, which can hide that in the temperature.", "The remaining notes are on the crystal's structure and ground state.", "In our tests on five chlorides and bromides, the gap in r²SCAN with a U was up to 1.5 eV too narrow. We have tested no fluoride, whose gap may be several eV too narrow.", "r²SCAN+U can choose the wrong magnetic order, or give one to a crystal that really has none."], "structure": {"cell": {"a": 5.097, "c": 10.117}, "sites": [["Ag", "4e", 0, 0, 0.3409], ["Mn", "2a", 0, 0, 0], ["F", "4f", 0.2529, 0.2529, 0], ["F", "8j", 0.3241, 0.3241, 0.369]], "relaxed_in": "r²SCAN+U (U = 1.7 eV on Mn)", "starting_structure": "a calculated one from the Alexandria database"}, "values": {"curie_temperature_K": 12, "mean_field_temperature_K": 17, "curie_weiss_temperature_K": 17, "model_keeps_the_order": true, "magnon_bandwidth_meV": 5.5, "spin_wave_stiffness_meV_Å2": 11, "exchange_stiffness_pJ_per_m": 0.1, "mean_spins_with_what_they_induce_μB": {"Mn": 3.0}, "chief_couplings": [{"pair": "Mn–Mn", "distance_Å": 5.1, "neighbours": 4, "J_meV": 0.67}, {"pair": "Mn–Mn", "distance_Å": 6.21, "neighbours": 8, "J_meV": 0.35}, {"pair": "Mn–Mn", "distance_Å": 7.21, "neighbours": 2, "J_meV": -0.57}]}, "ground_state": {"method": "r²SCAN+U", "program": "dft", "energy_above_hull_meV_per_atom": 0, "magnetic_order": "ferromagnetic"}, "notes_on_the_results": {"notes": ["They are fitted to E = −Σ J e·e over pairs of unit vectors, so a positive J favours parallel spins. There are 3 couplings, out to 7.2 Å, which take in those of longer bonds. The fit has no separate term for one bond within that reach, at 7.21 Å, so its coupling is either missing or taken in by others. The fit misses the energies by 0.00 meV per spin, where those energies span 4.1 meV per spin.", "All of one atom's couplings add up to: Mn +4.37 meV.", "In the model this order is stable against every small turn, so no spiral, canting or other order lies lower.", "The magnons are from linear spin-wave theory without anisotropy. Their stiffness is the geometric mean of three principal values that run from 7.9 to 24 meV Å²."]}, "run_times": {"this_property": ["r²SCAN+U single point, 2 runs (18 atoms, 75 k-points, spin-polarised): 16 to 20 s each on 4 vCPUs (AMD EPYC).", "r²SCAN+U single point, 8 runs (36 atoms, spin-polarised): from 11 s to 20 s (both of those: 32 k-points) on 16 vCPUs (AMD EPYC), summing to 2.1 min.", "UppASD, classical Heisenberg Monte Carlo temperature scan with the model's ground state and spin waves (2 spins and 14 couplings per cell, supercells of some thousands of spins): 30 s on 16 vCPUs (AMD EPYC).", "Together these used 44 vCPU-minutes."]}}